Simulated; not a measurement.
{"formula": "LiMgPO4", "space_group": "Pnma", "property": "the electronic and static permittivities, Born charges and optical vibrations at Γ", "method": {"name": "the dielectric response, starting from the crystal as relaxed in HSE06", "program": "our DFT code", "run_in": "HSE06", "as_run": ["Our DFT code calculated the response to a field and the vibrations at Γ by perturbation theory in HSE06, for the relaxed crystal. The force constants come from a coarser k-mesh than usual, and are corrected by the change that r²SCAN shows between the two."], "by_quantity": ["birefringence: HSE06, of the electrons alone, at long wavelengths; in size", "refractive index: HSE06, of the electrons alone, at long wavelengths"], "in_general": "Perturbation theory gives the electronic permittivity and, except in most magnets, the Born charges. Where it can't take the ground state's functional, another stands in. Harmonic vibrations give the ions' part. Against measurements, r²SCAN's electronic permittivity was typically 5% off (HSE06's 2%), at worst 31% high or 66% low, and the top frequency 3%. Across 120 crystals, r²SCAN's static permittivity was typically 4% off below 20, and 21% above. Our DFT code gives the electrons' response and force constants. A repeat uses VASP. Our own scripts take slopes where runs give only forces or Berry phases, impose symmetry and sum rules, find the modes, and apply Gonze and Lee's formulas."}, "notes": ["Our DFT code calculated the response to a field and the vibrations at Γ by perturbation theory in HSE06, for the relaxed crystal. The force constants come from a coarser k-mesh than usual, and are corrected by the change that r²SCAN shows between the two."], "values": {"electronic_permittivity": 2.53, "static_permittivity": 7.6, "refractive_index": 1.592, "birefringence": 0.018, "lowest_optical_vibration_at_Γ_in_cm⁻¹": 117, "highest_vibration_at_Γ_without_the_longitudinal_shift_in_cm⁻¹": 1170, "highest_vibration_at_Γ_with_the_longitudinal_shift_in_cm⁻¹": 1207}, "structure": {"cell": {"a": 10.145, "b": 5.903, "c": 4.681}, "sites": [["Li", "4a", 0, 0, 0], ["Mg", "4c", 0.2221, 0.25, 0.4827], ["P", "4c", 0.4053, 0.25, 0.9171], ["O", "4c", 0.0468, 0.25, 0.6997], ["O", "4c", 0.3989, 0.25, 0.2417], ["O", "8d", 0.1658, 0.544, 0.2804]], "relaxed_in": "HSE06", "starting_structure": "a measured one from the Crystallography Open Database"}, "notes_on_the_results": {"notes": ["Electronic permittivity ε∞, with the ions held: 2.51 along a, 2.52 along b and 2.57 along c, with a mean of 2.53. Well below the gap and above the vibrations, the mean gives a refractive index of 1.592, and the birefringence is 0.018.", "Born charges in e, as means over directions: Li +1.09 (principal values +0.80, +1.16 and +1.32), Mg +2.17, P +3.24, O1 −1.60 (principal values −2.17, −1.33 and −1.30), O2 −1.62 (principal values −2.37, −1.25 and −1.23), O3 −1.64 (principal values −2.22, −1.48 and −1.22).", "Static permittivity, with the ions free and the cell held: 7.42 along a, 7.71 along b and 7.60 along c, with a mean of 7.58. Of the 5.04 that the ions add to the mean, 0.59 comes from the vibration at 183 cm⁻¹ (kinetic energy 88% Li), 0.48 from that at 254 cm⁻¹ (64% Li and 27% O) and 0.41 from that at 375 cm⁻¹ (34% Li, 33% Mg and 33% O). The polar vibrations' mean frequency, weighted by what each adds and taken over inverse squares, is 291 cm⁻¹.", "Optical vibrations at Γ, without the longitudinal shift, run from 117 to 1170 cm⁻¹, and number 81. The lowest one's kinetic energy is 49% O, 27% P and 15% Li, and the highest one's 56% O and 42% P. With the field that a long polar wave brings, the highest frequency in any direction is 1207 cm⁻¹."]}, "run_times": {"this_calculation": ["Our DFT code, HSE06 DFPT Γ-point phonons with their ground state (28 atoms, 18 k-points): 5.7 min on 16 vCPUs (AMD EPYC).", "Our DFT code, r²SCAN DFPT Γ-point phonons with their ground state, 2 runs (28 atoms): 34 s (18 k-points) and 54 s (36 k-points) on 16 vCPUs.", "Our DFT code, HSE06 single point (28 atoms, 12 k-points): 22 s on 16 vCPUs (AMD EPYC).", "Our DFT code, HSE06 DFPT permittivity and Born charges with their ground state (28 atoms, 12 k-points): 4.2 min on 16 vCPUs (Intel Xeon).", "Together these used 3.1 vCPU-hours."]}}